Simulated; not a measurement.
{"formula": "NiRhIn2", "space_group": "P4/mmm", "property": "plasma frequency and Fermi velocity", "method": {"name": "r²SCAN", "program": "The DFT code and BoltzTraP2 26.3.1", "known_error": "In our tests on 28 metals, its plasma frequencies missed the measured ones by 13% in the median and were mostly too high, most of all in the magnets Fe and FeSn, at 1.7 and 2.6 times the measured."}, "notes": ["BoltzTraP2 interpolated the bands from 5082 irreducible k-points. The sums over the Fermi surface are at 300 K, without spin–orbit coupling. The plasma frequency is Drude's, unscreened. All electrons are taken to have one mean free path λ, which isn't calculated. Correlations that make electrons heavier are left out."], "structure": {"cell": {"a": 3.159, "c": 6.342}, "sites": [["Ni", "1a", 0, 0, 0], ["Rh", "1b", 0, 0, 0.5], ["In", "2h", 0.5, 0.5, 0.2413]], "relaxed_in": "r²SCAN", "starting_structure": "a calculated one from the Alexandria database"}, "values": {"plasma_frequency_eV": 5.23, "rms_fermi_velocity_1e5_m_per_s": 5.77, "resistivity_times_mean_free_path_1e-16_ohm_m2": 11.2, "lowest_plasma_frequency_eV": 5.07, "highest_plasma_frequency_eV": 5.54, "resistivity_times_mean_free_path_along_best_axis_1e-16_ohm_m2": 9.2, "resistivity_times_mean_free_path_along_worst_axis_1e-16_ohm_m2": 12.6}, "ground_state": {"method": "r²SCAN", "program": "dft", "energy_above_hull_meV_per_atom": 71, "magnetic_order": "none"}, "notes_on_the_results": {"notes": ["The plasma frequency is 5.07 eV in the ab plane and 5.54 along c, with a root mean square of 5.23. On their own k-mesh, these sums have 0.50 states per eV and atom at the Fermi level.", "The resistivity times λ is 12.6 × 10⁻¹⁶ Ω m² in the ab plane and 9.20 along c, with a harmonic mean of 11.2."]}, "run_times": {"this_property": ["r²SCAN single point with band energies, 7 runs (4 atoms, 648 k-points): from 8 s (bands at 126 k-points) to 12 s (bands at 320 k-points) on 4 vCPUs (AMD EPYC), summing to 68 s.", "r²SCAN single point with band energies, 3 runs (4 atoms, 648 k-points): from 9 s to 14 s (both of those: bands at 2,541 k-points) on 16 vCPUs (AMD EPYC), summing to 35 s.", "BoltzTraP2, band interpolation and Boltzmann transport, 4 runs (4 atoms, 5 bands): from 12 s (288 irreducible k-points) to 31 s (1,903 irreducible k-points) on 4 vCPUs (Intel Xeon), summing to 74 s.", "BoltzTraP2, band interpolation and Boltzmann transport (4 atoms, 5 bands, 5,082 irreducible k-points): 1.9 min on 32 vCPUs (Intel Xeon).", "Together these used 81 vCPU-minutes."]}}